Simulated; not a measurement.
{"series": "Core levels of the products of the adsorption of RuO4 on the bare (100) faces of group IV", "what_changes": "the crystal", "about": "These values are gathered from the members' own records, and the series may have further members that aren't given here. A pair of members is compared in the methods that have both. The methods disagree on it if two put it in opposite orders, each by more than any stated margin, and it's otherwise too close to tell if one is within that margin. Signs are counted likewise. A percentage is null where the mean size is within the margin. Agreement between methods doesn't show that they're right.", "quantities": [{"quantity": "Ru 3d5/2 binding energy from the clean face's vacuum level, in eV", "methods_and_checks": ["Plane-wave PAW DFT in VASP 6.6.1, as the difference of total energies with and without a core hole, corrected on a surface for the hole's periodic images. Each functional takes the same structure, which r²SCAN+rVV10 in our DFT code relaxed, mostly from a learned potential's proposal. Each element's binding energies are tied to one measured line, so the functionals' agreement on their size shows little, and it's their changes between members that test them. The runs have a frozen core, and on our test molecules r²SCAN's 2p shifts of Al, Si, P and S were on average 6 to 7% larger than all-electron PySCF's, by up to 0.6 eV, and some metals' were off by as large a share or more. A small shift whose initial- and final-state parts nearly cancel can be off by a larger one. A member with unlike atoms of an element gives the sort that its note names. Unless the quantity names an element, that atom can be of another element from one member to the next, as the one that binds comes first. Outside metals each face has its own zero, its vacuum level, so a change of binding energy between faces includes that of their potentials, and spectra wouldn't show it as it stands. Members can differ in their site and coverage, and their own records have the known errors."], "members": [{"member": "bare Si(100), with buckled dimers (p(2×2))", "note": "3d5/2 of Ru in O4Ru, bonded to 4 O; its own record has a doubt; its sort is unchecked against measurements. Its energy was slow to settle, probably as electrons drifted into a level that the hole pulls down, so every functional's value may include some or all of that transfer.", "r²SCAN": 285.96, "HSE06": 286.15, "PBEsol": 285.42}, {"member": "bare Si₀.₅Ge₀.₅(100), with buckled dimers (p(2×2))", "note": "3d5/2 of Ru in O3Ru, bonded to 3 O, and to Si and 2 Ge of the surface; its sort is unchecked against measurements", "r²SCAN": 284.61, "HSE06": 284.45, "PBEsol": 284.39}], "agreement": {"margin": 0.1, "all methods": {"on_each_member's_sign": {"agree": 2, "disagree": 0}, "on_each_pair's_order": {"agree": 1, "disagree": 0}}, "HSE06 against r²SCAN": {"on_each_member's_sign": {"agree": 2, "disagree": 0}, "on_each_pair's_order": {"agree": 1, "disagree": 0}, "mean_difference": 0.015, "mean_absolute_difference_as_percent_of_the_mean_size": 0.1, "mean_absolute_difference_in_changes_between_members_as_percent_of_their_mean_size": 25.9}, "PBEsol against r²SCAN": {"on_each_member's_sign": {"agree": 2, "disagree": 0}, "on_each_pair's_order": {"agree": 1, "disagree": 0}, "mean_difference": -0.38, "mean_absolute_difference_as_percent_of_the_mean_size": 0.1, "mean_absolute_difference_in_changes_between_members_as_percent_of_their_mean_size": 23.7}}}, {"quantity": "shift from free RuO4's Ru bonded to 4 O, in eV", "methods_and_checks": ["Plane-wave PAW DFT in VASP 6.6.1, as the difference of total energies with and without a core hole, corrected on a surface for the hole's periodic images. Each functional takes the same structure, which r²SCAN+rVV10 in our DFT code relaxed, mostly from a learned potential's proposal. Each element's binding energies are tied to one measured line, so the functionals' agreement on their size shows little, and it's their changes between members that test them. The runs have a frozen core, and on our test molecules r²SCAN's 2p shifts of Al, Si, P and S were on average 6 to 7% larger than all-electron PySCF's, by up to 0.6 eV, and some metals' were off by as large a share or more. A small shift whose initial- and final-state parts nearly cancel can be off by a larger one. A member with unlike atoms of an element gives the sort that its note names. Unless the quantity names an element, that atom can be of another element from one member to the next, as the one that binds comes first. Outside metals each face has its own zero, its vacuum level, so a change of binding energy between faces includes that of their potentials, and spectra wouldn't show it as it stands. Members can differ in their site and coverage, and their own records have the known errors."], "members": [{"member": "bare Si(100), with buckled dimers (p(2×2))", "note": "3d5/2 of Ru in O4Ru, bonded to 4 O; counted from free RuO4's Ru bonded to 4 O; its own record has a doubt; its sort is unchecked against measurements. Its energy was slow to settle, probably as electrons drifted into a level that the hole pulls down, so every functional's value may include some or all of that transfer.", "r²SCAN": -9.69, "HSE06": -10.06, "PBEsol": -9.42}, {"member": "bare Si₀.₅Ge₀.₅(100), with buckled dimers (p(2×2))", "note": "3d5/2 of Ru in O3Ru, bonded to 3 O, and to Si and 2 Ge of the surface; counted from free RuO4's Ru bonded to 4 O; its sort is unchecked against measurements", "r²SCAN": -11.04, "HSE06": -11.76, "PBEsol": -10.45}], "agreement": {"margin": 0.1, "all methods": {"on_each_member's_sign": {"agree": 2, "disagree": 0}, "on_each_pair's_order": {"agree": 1, "disagree": 0}}, "HSE06 against r²SCAN": {"on_each_member's_sign": {"agree": 2, "disagree": 0}, "on_each_pair's_order": {"agree": 1, "disagree": 0}, "mean_difference": -0.545, "mean_absolute_difference_as_percent_of_the_mean_size": 5.3, "mean_absolute_difference_in_changes_between_members_as_percent_of_their_mean_size": 25.9}, "PBEsol against r²SCAN": {"on_each_member's_sign": {"agree": 2, "disagree": 0}, "on_each_pair's_order": {"agree": 1, "disagree": 0}, "mean_difference": 0.43, "mean_absolute_difference_as_percent_of_the_mean_size": 4.1, "mean_absolute_difference_in_changes_between_members_as_percent_of_their_mean_size": 23.7}}}, {"quantity": "O 1s binding energy from the clean face's vacuum level, in eV", "methods_and_checks": ["Plane-wave PAW DFT in VASP 6.6.1, as the difference of total energies with and without a core hole, corrected on a surface for the hole's periodic images. Each functional takes the same structure, which r²SCAN+rVV10 in our DFT code relaxed, mostly from a learned potential's proposal. Each element's binding energies are tied to one measured line, so the functionals' agreement on their size shows little, and it's their changes between members that test them. The runs have a frozen core, and on our test molecules r²SCAN's 2p shifts of Al, Si, P and S were on average 6 to 7% larger than all-electron PySCF's, by up to 0.6 eV, and some metals' were off by as large a share or more. A small shift whose initial- and final-state parts nearly cancel can be off by a larger one. A member with unlike atoms of an element gives the sort that its note names. Unless the quantity names an element, that atom can be of another element from one member to the next, as the one that binds comes first. Outside metals each face has its own zero, its vacuum level, so a change of binding energy between faces includes that of their potentials, and spectra wouldn't show it as it stands. Members can differ in their site and coverage, and their own records have the known errors."], "members": [{"member": "bare Si(100), with buckled dimers (p(2×2))", "note": "1s of O in O4Ru, bonded to Ru, and to Si of the surface; the mean of 2 at 534.41 and 2 at 534.78 in r²SCAN; its own record has a doubt; its sort is unchecked against measurements", "r²SCAN": 534.59, "HSE06": 534.52, "PBEsol": 534.64}, {"member": "bare Si₀.₅Ge₀.₅(100), with buckled dimers (p(2×2))", "note": "1s of O in O3Ru, bonded to Ru, and to Si and Ge of the surface; its sort is unchecked against measurements", "r²SCAN": 535.39, "HSE06": 535.23, "PBEsol": 535.46}], "agreement": {"margin": 0.1, "all methods": {"on_each_member's_sign": {"agree": 2, "disagree": 0}, "on_each_pair's_order": {"agree": 1, "disagree": 0}}, "HSE06 against r²SCAN": {"on_each_member's_sign": {"agree": 2, "disagree": 0}, "on_each_pair's_order": {"agree": 1, "disagree": 0}, "mean_difference": -0.115, "mean_absolute_difference_as_percent_of_the_mean_size": 0.0, "mean_absolute_difference_in_changes_between_members_as_percent_of_their_mean_size": 11.2}, "PBEsol against r²SCAN": {"on_each_member's_sign": {"agree": 2, "disagree": 0}, "on_each_pair's_order": {"agree": 1, "disagree": 0}, "mean_difference": 0.06, "mean_absolute_difference_as_percent_of_the_mean_size": 0.0, "mean_absolute_difference_in_changes_between_members_as_percent_of_their_mean_size": 2.5}}}, {"quantity": "shift from free RuO4's O bonded to Ru, in eV", "methods_and_checks": ["Plane-wave PAW DFT in VASP 6.6.1, as the difference of total energies with and without a core hole, corrected on a surface for the hole's periodic images. Each functional takes the same structure, which r²SCAN+rVV10 in our DFT code relaxed, mostly from a learned potential's proposal. Each element's binding energies are tied to one measured line, so the functionals' agreement on their size shows little, and it's their changes between members that test them. The runs have a frozen core, and on our test molecules r²SCAN's 2p shifts of Al, Si, P and S were on average 6 to 7% larger than all-electron PySCF's, by up to 0.6 eV, and some metals' were off by as large a share or more. A small shift whose initial- and final-state parts nearly cancel can be off by a larger one. A member with unlike atoms of an element gives the sort that its note names. Unless the quantity names an element, that atom can be of another element from one member to the next, as the one that binds comes first. Outside metals each face has its own zero, its vacuum level, so a change of binding energy between faces includes that of their potentials, and spectra wouldn't show it as it stands. Members can differ in their site and coverage, and their own records have the known errors."], "members": [{"member": "bare Si(100), with buckled dimers (p(2×2))", "note": "1s of O in O4Ru, bonded to Ru, and to Si of the surface; the mean of 2 at -4.91 and 2 at -4.54 in r²SCAN; counted from free RuO4's O bonded to Ru; its own record has a doubt; its sort is unchecked against measurements", "r²SCAN": -4.73, "HSE06": -4.86, "PBEsol": -4.78}, {"member": "bare Si₀.₅Ge₀.₅(100), with buckled dimers (p(2×2))", "note": "1s of O in O3Ru, bonded to Ru, and to Si and Ge of the surface; counted from free RuO4's O bonded to Ru; its sort is unchecked against measurements", "r²SCAN": -3.93, "HSE06": -4.15, "PBEsol": -3.96}], "agreement": {"margin": 0.1, "all methods": {"on_each_member's_sign": {"agree": 2, "disagree": 0}, "on_each_pair's_order": {"agree": 1, "disagree": 0}}, "HSE06 against r²SCAN": {"on_each_member's_sign": {"agree": 2, "disagree": 0}, "on_each_pair's_order": {"agree": 1, "disagree": 0}, "mean_difference": -0.175, "mean_absolute_difference_as_percent_of_the_mean_size": 4.0, "mean_absolute_difference_in_changes_between_members_as_percent_of_their_mean_size": 11.3}, "PBEsol against r²SCAN": {"on_each_member's_sign": {"agree": 2, "disagree": 0}, "on_each_pair's_order": {"agree": 1, "disagree": 0}, "mean_difference": -0.04, "mean_absolute_difference_as_percent_of_the_mean_size": 0.9, "mean_absolute_difference_in_changes_between_members_as_percent_of_their_mean_size": 2.5}}}, {"quantity": "shift from the substrate's own line, of a surface atom that the species has changed, in eV", "methods_and_checks": ["Plane-wave PAW DFT in VASP 6.6.1, as the difference of total energies with and without a core hole, corrected on a surface for the hole's periodic images. Each functional takes the same structure, which r²SCAN+rVV10 in our DFT code relaxed, mostly from a learned potential's proposal. Each element's binding energies are tied to one measured line, so the functionals' agreement on their size shows little, and it's their changes between members that test them. The runs have a frozen core, and on our test molecules r²SCAN's 2p shifts of Al, Si, P and S were on average 6 to 7% larger than all-electron PySCF's, by up to 0.6 eV, and some metals' were off by as large a share or more. A small shift whose initial- and final-state parts nearly cancel can be off by a larger one. A member with unlike atoms of an element gives the sort that its note names. Unless the quantity names an element, that atom can be of another element from one member to the next, as the one that binds comes first. Outside metals each face has its own zero, its vacuum level, so a change of binding energy between faces includes that of their potentials, and spectra wouldn't show it as it stands. Members can differ in their site and coverage, and their own records have the known errors."], "members": [{"member": "bare Si(100), with buckled dimers (p(2×2))", "note": "2p3/2 of surface Si bonded to 2 Si, and to O of the species; its own record has a doubt; its sort is unchecked against measurements", "r²SCAN": 0.82, "HSE06": 0.94, "PBEsol": 0.67}, {"member": "bare Si₀.₅Ge₀.₅(100), with buckled dimers (p(2×2))", "note": "3d5/2 of surface Ge bonded to 2 Ge and Si, and to O and Ru of the species; its sort is unchecked against measurements", "r²SCAN": 0.57, "HSE06": 0.62, "PBEsol": 0.52}], "agreement": {"margin": 0.1, "all methods": {"on_each_member's_sign": {"agree": 2, "disagree": 0}, "on_each_pair's_order": {"agree": 1, "disagree": 0}}, "HSE06 against r²SCAN": {"on_each_member's_sign": {"agree": 2, "disagree": 0}, "on_each_pair's_order": {"agree": 1, "disagree": 0}, "mean_difference": 0.085, "mean_absolute_difference_as_percent_of_the_mean_size": 12.2, "mean_absolute_difference_in_changes_between_members_as_percent_of_their_mean_size": 28.0}, "PBEsol against r²SCAN": {"on_each_member's_sign": {"agree": 2, "disagree": 0}, "on_each_pair's_order": {"agree": 1, "disagree": 0}, "mean_difference": -0.1, "mean_absolute_difference_as_percent_of_the_mean_size": 14.4, "mean_absolute_difference_in_changes_between_members_as_percent_of_their_mean_size": 40.0}}}]}